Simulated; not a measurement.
{"formula": "KLuW2O8", "space_group": "C2/c", "property": "the optical frequencies, with the atoms that move in each", "method": {"name": "lattice dynamics at Γ, starting from the crystal as relaxed in vdW-DF-cx", "program": "VASP 6.6.1", "run_in": "vdW-DF-cx", "as_run": ["VASP calculated the vibrations at Γ from displacements in vdW-DF-cx, for the relaxed crystal."], "in_general": "The harmonic frequencies at the zone centre of the primitive cell are calculated in the ground state's own method and magnetic order, for a metal or an insulator. They leave out the longitudinal shift, anharmonicity and the rest of the zone, so they can't show that a crystal is stable. Against 15 or more crystals' measurements, r²SCAN's and HSE06's highest frequency was typically 2 or 3% off, more if soft. Our DFT code gives the force constants, or VASP the forces on displaced atoms, from which our own scripts take them. The scripts impose the crystal's symmetry and the acoustic sum rule, and find the modes."}, "notes": ["VASP calculated the vibrations at Γ from displacements in vdW-DF-cx, for the relaxed crystal."], "structure": {"cell": {"a": 10.592, "b": 10.246, "c": 7.457, "beta": 130.64}, "sites": [["K", "4e", 0, 0.2013, 0.25], ["Lu", "4e", 0, 0.7724, 0.25], ["W", "8f", 0.1979, 0.5009, 0.2341], ["O", "8f", 0.0222, 0.3898, 0.9683], ["O", "8f", 0.1237, 0.084, 0.6876], ["O", "8f", 0.1918, 0.4244, 0.4464], ["O", "8f", 0.2215, 0.1598, 0.1214]], "relaxed_in": "vdW-DF-cx", "starting_structure": "a measured one from the Crystallography Open Database"}, "values": {"lowest_optical_vibration_at_Γ_in_cm⁻¹": 62, "highest_vibration_at_Γ_without_the_longitudinal_shift_in_cm⁻¹": 919}, "notes_on_the_results": {"notes": ["Optical vibrations at Γ in cm⁻¹, each with the element that has the largest share of its kinetic energy: 62 (56% Lu), 84 (81% W), 97 (48% Lu), 98 (49% W), 102 (41% W), 107 (56% Lu), 110 (44% W), 110 (52% Lu), 114 (84% K), 118 (57% W), 125 (79% K), 128 (48% K), 138 (65% K), 146 (72% W), 151 (68% K), 153 (43% K), 158 (87% O), 171 (69% W), 173 (80% O), 177 (87% O), 186 (47% W), 196 (52% W), 201 (93% O), 216 (43% W), 222 (48% O), 230 (90% O), 232 (92% O), 254 (86% O), 258 (63% O), 276 (90% O), 279 (81% O), 284 (99% O), 288 (96% O), 295 (96% O), 299 (99% O), 308 (91% O), 319 (95% O), 335 (93% O), 339 (94% O), 341 (85% O), 357 (89% O), 366 (94% O), 371 (93% O), 385 (94% O), 394 (88% O), 406 (96% O), 425 (97% O), 427 (99% O), 429 (98% O), 441 (99% O), 459 (88% O), 517 (100% O), 521 (100% O), 597 (92% O), 611 (91% O), 666 (98% O), 673 (98% O), 707 (95% O), 726 (95% O), 753 (93% O), 760 (93% O), 767 (92% O), 769 (92% O), 795 (92% O), 824 (93% O), 864 (99% O), 894 (97% O), 906 (98% O), 919 (97% O). In a polar crystal these are the transverse frequencies.", "Each element's frequency in cm⁻¹, if one of its atoms moved in every primitive cell, all in step, with the other atoms held, as a root mean square over sites and directions: K 131, Lu 138, W 263 and O 513. The root mean square of all the frequencies at Γ, with the three acoustic ones as zero, is 436 cm⁻¹."]}, "run_times": {"this_calculation": ["VASP, vdW-DF-cx forces in one displaced cell for Γ phonons, 36 runs (24 atoms, 3×3×3 k-mesh): 4.1 to 8.7 min each on 16 vCPUs, summing to 3.2 h."]}}